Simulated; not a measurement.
{"material": "amorphous Nb₃₂Ba₉Te₅₉ oxide", "nominal_atomic_percent": {"Ba": 2.93, "Nb": 10.42, "O": 67.43, "Te": 19.22}, "how_its_cells_were_made": "The learned potential PET-MAD-S 1.6 cooled 6 melts of about 99 atoms (starting temperature 3500 to 4100 K) at 76 to 90 K/ps, with its pressure corrected to DFT's, to 45% of their starting temperature, and then to 300 K in a few ps. VASP, in r²SCAN+rVV10 without spin, then relaxed each glass's atoms and volume at 0 K. Springs kept the hot anions from pairing. So fast a quench leaves more disorder than a real glass has, and the composition may really crystallise or unmix.", "cell": "Number 1 of 6. One cell's values scatter about the glass's.", "atoms_in_the_cell": {"Ba": 3, "Nb": 10, "O": 66, "Te": 19}, "structure": {"method": "A learned potential's quench, last relaxed in r²SCAN+rVV10 by our DFT code.", "cubic_cell_side_angstrom": 11.8, "positions_angstrom": {"Ba": [[5.14, 10.05, 4.72], [2.92, 10.15, 0.62], [11.63, 7.4, 1.99]], "Nb": [[7.26, 3.67, 3.97], [7.89, 11.65, 2.96], [10.09, 2.36, 2.72], [4.97, 4.5, 7.87], [6.03, 8.61, 1.63], [10.38, 10.12, 5.19], [6.44, 1.45, 6.09], [4.39, 1.37, 3.41], [3.28, 6.62, 11.72], [0.99, 0.21, 9.62]], "O": [[5.63, 10.13, 0.39], [4.19, 4.92, 6.15], [4.72, 5.08, 11.06], [9.81, 0.52, 2.89], [0.08, 1.84, 10.45], [4.77, 0.81, 5.3], [0.17, 9.38, 6.75], [6.94, 7.37, 2.98], [10.6, 11.4, 9.99], [9.53, 8.73, 6.14], [7.94, 11.77, 0.94], [9.96, 6.8, 0.29], [6.62, 4.85, 8.86], [9.72, 11.6, 6.28], [6.78, 0.38, 7.44], [2.19, 1.62, 4.37], [1.32, 3.92, 5.58], [2.87, 4.86, 0.95], [11.63, 2.04, 1.54], [3.76, 3.66, 8.93], [1.32, 10.16, 9.4], [1.61, 5.95, 10.39], [8.97, 6.16, 6.61], [5.8, 0.69, 2.53], [8.12, 1.04, 10.27], [7.96, 2.1, 2.74], [9.48, 3.2, 0.93], [9.52, 6.61, 3.97], [4.6, 6.48, 8.41], [11.34, 2.64, 4.12], [8.36, 6.89, 9.73], [2.34, 10.5, 5.12], [3.35, 11.55, 3.02], [0.05, 5.27, 3.6], [2.93, 8.16, 10.37], [4.89, 7.45, 0.37], [9.3, 4.07, 3.57], [2.86, 8.55, 7.2], [3.33, 2.46, 11.28], [11.8, 11.78, 5.14], [0.26, 0.29, 7.81], [11.19, 5.66, 8.6], [7.09, 5.4, 4.82], [9.69, 1.58, 8.17], [0.38, 8.62, 11.45], [2.33, 7.39, 1.21], [7.71, 4.73, 11.32], [7.63, 10.3, 10.28], [2.01, 5.47, 7.69], [6.99, 4.37, 2.08], [3.54, 2.56, 2.19], [5.57, 8.23, 6.45], [11.49, 6.72, 5.94], [7.9, 2.63, 5.45], [5.72, 2.97, 7.14], [5.57, 2.93, 4.12], [4.5, 8.81, 2.58], [6.93, 10.03, 2.7], [7.26, 0.18, 4.67], [7.54, 8.04, 0.34], [2.94, 0.07, 10.32], [0.07, 9.3, 4.12], [2.86, 4.83, 3.87], [0.71, 11.6, 11.77], [9.19, 10.17, 3.83], [2.08, 1.72, 8.73]], "Te": [[8.96, 11.73, 9.0], [4.27, 3.66, 0.66], [0.94, 4.75, 9.08], [3.76, 1.66, 9.57], [10.43, 5.11, 4.9], [10.29, 7.26, 7.34], [1.39, 3.56, 3.6], [6.71, 11.54, 11.32], [1.45, 8.81, 5.56], [10.91, 1.26, 6.69], [4.58, 8.31, 8.0], [1.08, 8.3, 9.8], [1.46, 11.73, 3.82], [6.64, 5.99, 10.38], [7.62, 3.21, 0.74], [9.1, 8.05, 11.09], [2.46, 5.51, 5.69], [10.98, 0.91, 0.03], [7.77, 7.16, 4.66]]}}, "density": {"method": "The volume that VASP's r²SCAN+rVV10 gave after the learned potential's quench.", "known_error": "It was 4% from the measured density (root mean square) in 45 oxide glasses and dense films.", "g_per_cm3": 4.87}, "thermal_conductivity": {"method": "Calculated by the harmonic theory of Allen and Feldman, in r²SCAN+rVV10 without spin, by our plane-wave PAW DFT code. That relaxed the cell's atoms again at its volume, to 0.003 eV/Å, and found its force constants by perturbation theory, at 500 eV and Γ. They were interpolated to 4×4×4 wavevectors, with the long-ranged forces of the Born charges. A mode's diffusivity sums its couplings to the others by the heat flux, and we gave that sum's delta function a Gaussian's standard deviation of 0.98 meV, which is four spacings of the lower half of the modes. The modes have Bose–Einstein statistics, and the structure is frozen at every temperature. Anharmonicity, the long free paths of sound waves, any electrons' heat and a film's interfaces are left out.", "known_error": "It usually reads low, and it failed its check on films. For about 55 bulk oxide glasses at room temperature, it gave a median 0.8 of the measured value, and 0.65 to 1.1 for eight in ten. About a quarter of those were measured as diffusivities, which we multiplied by our own heat capacities. For 19 oxide and nitride films the median was 0.8 too, but that range was 0.5 to 1.6, and it predicted the changes between one laboratory's films no better than assuming none. In–Zn and In–Ga–Zn oxides read 0.45 to 0.75, and no oxide of Hf or Zr could be checked. Other temperatures are nearly unchecked, and the cold values can be much lower still, as Si₃N₄'s was at 100 K.", "at_300_k_w_per_m_k": 0.478, "along_x_y_and_z_at_300_k_w_per_m_k": [0.484, 0.5, 0.449], "by_temperature_w_per_m_k": {"100 K": 0.261, "150 K": 0.344, "200 K": 0.403, "250 K": 0.446, "300 K": 0.478, "400 K": 0.518, "500 K": 0.541, "600 K": 0.555}}, "dielectric_response": {"method": "Perturbation theory in r²SCAN+rVV10 by our DFT code, on a shifted 2×2×2 mesh, with the ions' part from the harmonic modes at Γ. One soft mode can dominate that part in a cell.", "known_error": "These weren't themselves checked against measurements. In 356 oxide cells both constants were a median 2% above those of a method in VASP, whose static constant erred by about 25% against measured oxides. That one was 1.6 to 1.8 times too high for five of nine films with much La or Zr, and only 0.4 to 0.6 of the four highest measured constants, those of Nb₂O₅, SrTa₂O₆, LaLuO₃ and a bismuth borate.", "electronic_dielectric_constant": 4.12, "static_dielectric_constant": 19.5, "mean_born_charges_e": {"Ba": 2.89, "Nb": 5.95, "O": -2.21, "Te": 4.07}}, "run_times": ["r²SCAN+rVV10 relaxation, perturbation theory with a field and Allen–Feldman sums in our DFT code (98 atoms): 824 s on 16 vCPUs (AMD EPYC)."]}